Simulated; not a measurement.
{"material": "amorphous SiO₂/largely crystalline HfO₂ with an oxide layer of 50% Y and 50% Zr", "family": "dipole layers between amorphous silica and largely crystalline hafnia", "design": {"dopant": "Y", "codopant": "Zr", "share": 50}, "added_cations_1e14_per_cm2": {"Y": 3.63, "Zr": 3.63}, "method": "Learned potentials made this structure. NEP89 quenched the two films, and PET-MAD relaxed them, and then, with every mass set to 25 u, melted the middle of the stack at 5000 K, held it at 3200 K for 4.5 ps, cooled it to 1400 K in 9 ps and then to 100 K, and relaxed it. r²SCAN at 500 eV (PAW, Γ point, dipole correction) then relaxed it for up to 12 steps, towards 0.12 eV/Å. Atoms tagged 0 stayed where the potentials put them, and those tagged 2 moved as one body. The undoped stacks' and crystalline oxides' values were calculated beforehand in the DFT code, with the same PAW files. A threshold shift is the vacuum step of a blank, which is the same stack with a layer of HfO₂, less this stack's.", "check_against_measurements": "This method missed its check: for six elements, differences between mean shifts were 0.32 V off, where 0.25 was allowed and predicting no change gives 0.44. That supports a large change's direction, and not its size. The other quantities are unchecked. Measured with Y alone, in other stacks: −0.14 V for 0.1 nm of its oxide, and −0.22 V for 0.7 nm (Zheng et al., IEEE Transactions on Electron Devices, 2022). No measured shift was compared for Zr.", "limits": "There is no silicon channel, gate metal or fixed charge, and the layer was put at the interface by hand. The potentials have no explicit long-range electrostatics. PET-MAD's energies favour large dipoles more than r²SCAN's do, so it probably exaggerates differences between layers. The slab's free faces can set its gap. The melt's height is fixed by an assumed volume for each oxide, which the added thickness mostly repeats.", "note": "This is one small glass. Its step scatters from glass to glass by 0.6 to 1.2 V, depending on the layer, so only the mean of many is a prediction. A state's shares are as the DFT code divides it among the atoms, and another division would give other shares.", "zero_of_the_shifts": "The blank only adds HfO₂ to HfO₂, which should shift nothing, yet its vacuum step lies 0.26 ± 0.05 V from that of the stack with no layer, for an unknown cause. So the zero of these shifts is unsure by about that much, and those from the blank were mostly more negative than the measured ones.", "threshold_shift_of_all_cells_V": {"mean": -0.286, "standard_error": 0.068, "cells": 128, "mean_from_the_stack_with_no_layer": -0.021}, "r2SCAN": {"vacuum_step_hafnia_less_silica_eV": -2.455, "slab_gap_eV": 3.485, "highest_filled_state_shares": {"Si": 0.03, "O": 0.96, "Hf": 0.0, "Zr": 0.0, "Y": 0.01}, "lowest_empty_state_shares": {"Si": 0.0, "O": 0.34, "Hf": 0.19, "Zr": 0.45, "Y": 0.01}, "threshold_shift_V": 1.189, "largest_force_left_eV_per_angstrom": 0.282, "dopants": {"Y": {"effective_coordination_number": 5.92, "oxygen_bond_angstrom": 2.305, "share_of_its_oxygens_on_Si": 0.45, "share_of_its_oxygens_on_Hf": 0.64}, "Zr": {"effective_coordination_number": 5.46, "oxygen_bond_angstrom": 2.093, "share_of_its_oxygens_on_Si": 0.41, "share_of_its_oxygens_on_Hf": 0.55}}, "Si_O_Si_bridges": 39, "oxygens_on_one_Si": 18, "O_O_bonds": 0}, "structure_from_the_learned_potentials": {"cell_angstrom": [10.5, 10.5, 29.0], "elements": "Si O Si O O O O O O Si O O Si O O O Si O O O Si O O O Si O O O O O Si O Si Si Si Si Si Si O O O O O Si Si O O O Si O O Si O Si Si O O Si O Si O O O O Si O O O O O Si O O O O Hf O O O O Hf O O Hf O Hf Hf O O O O O Hf O Hf O Hf O Hf Hf Hf O Hf O Hf O Hf O Hf O O Hf O O Hf O Hf O O O O O O Hf Hf Hf Hf O O O O Hf O O O O O O O O O Hf O O O O Zr O Zr Y Zr Y O O O O O Y O Y O O O O O Zr", "tags": "1101011001111011100000001111101011110001110010010010100110011011100100011222211212221212111121121112121222112221121122111211122112222222111122121111111111111111111111", "positions_angstrom": [[6.36, 4.743, 13.075], [8.19, 0.215, 14.377], [9.562, 9.841, 6.433], [6.466, 7.624, 10.789], [8.583, 8.67, 5.825], [10.021, 10.12, 12.285], [1.628, 0.994, 11.771], [3.155, 3.699, 7.988], [9.185, 4.072, 5.728], [2.691, 6.754, 10.712], [3.191, 0.42, 9.689], [1.154, 9.496, 10.167], [7.72, 8.05, 9.725], [2.905, 9.26, 7.721], [3.279, 8.146, 10.067], [5.908, 3.073, 10.062], [2.61, 9.442, 9.344], [1.441, 1.63, 7.424], [7.373, 2.01, 5.908], [2.531, 6.176, 7.438], [7.741, 3.559, 6.359], [5.068, 5.57, 7.718], [2.299, 7.861, 5.498], [6.284, 1.317, 8.179], [1.041, 9.984, 11.741], [1.57, 2.656, 9.728], [8.931, 6.968, 10.121], [3.707, 2.383, 11.28], [6.071, 1.367, 12.21], [8.574, 0.166, 7.45], [6.266, 7.828, 12.386], [7.752, 3.458, 8.015], [2.242, 5.786, 16.5], [7.076, 2.456, 9.108], [5.279, 2.594, 11.489], [6.445, 2.978, 15.651], [7.122, 0.737, 6.923], [2.515, 6.272, 5.821], [0.587, 4.054, 7.444], [1.842, 9.072, 12.847], [9.652, 7.74, 15.54], [3.384, 5.57, 9.844], [2.121, 0.061, 5.52], [1.067, 1.28, 5.855], [9.29, 4.18, 12.936], [4.037, 5.784, 5.344], [10.129, 0.573, 5.521], [1.069, 6.683, 10.599], [3.575, 5.255, 8.272], [0.416, 9.106, 6.945], [5.169, 3.952, 12.417], [7.108, 8.424, 6.524], [9.378, 4.908, 14.387], [5.492, 5.781, 6.158], [1.964, 9.177, 6.395], [8.058, 9.529, 10.166], [4.965, 8.662, 12.985], [1.657, 3.068, 8.16], [7.347, 8.009, 8.084], [2.515, 1.626, 10.572], [7.721, 4.139, 12.519], [6.373, 9.893, 6.365], [3.126, 6.629, 12.278], [9.686, 2.612, 13.236], [10.073, 6.55, 11.23], [0.985, 2.749, 5.146], [1.237, 5.369, 5.272], [8.255, 1.962, 10.053], [6.233, 7.219, 5.892], [6.572, 4.59, 5.832], [0.334, 4.105, 5.843], [7.419, 8.729, 13.142], [9.335, 1.684, 18.223], [2.334, 8.214, 22.034], [0.571, 3.281, 23.849], [4.083, 7.101, 22.32], [5.829, 5.694, 21.835], [2.249, 3.803, 18.507], [3.998, 1.597, 20.188], [7.587, 0.474, 23.785], [5.742, 0.311, 19.743], [4.079, 3.285, 23.847], [0.578, 0.472, 23.791], [4.077, 1.85, 22.322], [5.479, 1.789, 15.286], [0.583, 7.098, 22.327], [9.142, 5.46, 19.658], [7.575, 3.284, 23.844], [7.355, 4.339, 19.633], [9.486, 6.811, 18.143], [0.739, 9.604, 19.92], [6.09, 3.811, 17.067], [9.325, 4.434, 23.422], [9.152, 4.231, 17.819], [5.708, 5.836, 19.781], [2.321, 0.438, 21.837], [9.472, 0.322, 19.69], [2.13, 6.869, 15.3], [7.619, 2.776, 18.384], [2.325, 4.433, 23.422], [2.405, 0.353, 19.656], [5.827, 2.965, 22.027], [9.548, 1.593, 14.931], [4.076, 5.725, 23.788], [0.573, 1.847, 22.32], [4.089, 8.533, 23.849], [1.811, 0.254, 16.14], [0.717, 6.898, 20.172], [5.828, 4.435, 23.416], [7.583, 8.534, 23.846], [5.834, 8.218, 22.025], [0.536, 8.126, 18.57], [0.638, 1.619, 20.012], [9.326, 5.694, 21.841], [2.359, 5.413, 19.746], [0.345, 4.418, 19.796], [9.336, 9.686, 23.418], [9.336, 8.215, 22.033], [3.973, 6.817, 20.261], [7.98, 2.536, 15.964], [5.543, 6.884, 18.003], [0.588, 8.53, 23.854], [4.367, 4.42, 19.534], [5.586, 5.85, 16.197], [0.432, 3.146, 18.065], [7.578, 1.85, 22.316], [5.836, 9.683, 23.417], [7.582, 6.873, 20.097], [4.099, 9.705, 19.167], [5.83, 0.441, 21.835], [7.574, 5.726, 23.794], [7.583, 7.101, 22.321], [4.08, 0.474, 23.79], [2.324, 2.962, 22.037], [9.332, 0.44, 21.83], [2.319, 5.689, 21.838], [2.518, 1.27, 17.821], [6.244, 6.34, 13.089], [3.488, 9.91, 15.403], [2.244, 6.656, 17.969], [0.577, 5.722, 23.799], [2.334, 9.683, 23.422], [7.664, 1.53, 20.159], [9.325, 2.968, 22.028], [7.096, 9.428, 19.405], [10.011, 4.976, 11.74], [7.594, 8.225, 17.882], [5.958, 1.572, 18.229], [9.449, 5.86, 16.099], [4.12, 2.914, 17.993], [3.167, 7.887, 13.78], [5.977, 10.216, 14.562], [9.883, 7.423, 12.588], [0.849, 4.929, 16.603], [7.505, 6.378, 16.475], [6.363, 9.207, 16.643], [1.81, 9.27, 17.458], [8.098, 0.578, 11.558], [0.211, 10.348, 14.99], [4.086, 8.57, 17.224], [9.372, 9.346, 18.221], [4.678, 7.338, 15.371], [6.281, 4.371, 14.718], [3.659, 4.944, 16.485], [0.613, 2.086, 16.202], [9.409, 8.865, 13.875]]}, "structure_after_r2SCAN": {"cell_angstrom": [10.5, 10.5, 29.0], "elements": "Si O Si O O O O O O Si O O Si O O O Si O O O Si O O O Si O O O O O Si O Si Si Si Si Si Si O O O O O Si Si O O O Si O O Si O Si Si O O Si O Si O O O O Si O O O O O Si O O O O Hf O O O O Hf O O Hf O Hf Hf O O O O O Hf O Hf O Hf O Hf Hf Hf O Hf O Hf O Hf O Hf O O Hf O O Hf O Hf O O O O O O Hf Hf Hf Hf O O O O Hf O O O O O O O O O Hf O O O O Zr O Zr Y Zr Y O O O O O Y O Y O O O O O Zr", "tags": "1101011001111011100000001111101011110001110010010010100110011011100100011222211212221212111121121112121222112221121122111211122112222222111122121111111111111111111111", "positions_angstrom": [[6.341, 4.997, 12.677], [8.151, 0.378, 14.117], [9.562, 9.841, 6.433], [6.56, 7.476, 10.713], [8.583, 8.67, 5.825], [9.928, 10.148, 12.024], [1.521, 1.082, 11.688], [3.155, 3.699, 7.988], [9.185, 4.072, 5.728], [2.77, 6.866, 10.64], [3.204, 0.526, 9.678], [1.132, 9.614, 9.973], [7.743, 8.098, 9.672], [2.905, 9.26, 7.721], [3.341, 8.289, 10.056], [5.772, 3.048, 9.957], [2.643, 9.542, 9.297], [1.441, 1.63, 7.424], [7.373, 2.01, 5.908], [2.531, 6.176, 7.438], [7.741, 3.559, 6.359], [5.068, 5.57, 7.718], [2.299, 7.861, 5.498], [6.284, 1.317, 8.179], [0.948, 10.084, 11.526], [1.547, 2.742, 9.734], [9.061, 7.143, 9.973], [3.636, 2.41, 11.393], [6.032, 1.592, 12.284], [8.574, 0.166, 7.45], [6.334, 8.006, 12.224], [7.752, 3.458, 8.015], [2.362, 6.093, 15.957], [7.022, 2.483, 9.08], [5.201, 2.717, 11.434], [6.368, 3.271, 15.298], [7.122, 0.737, 6.923], [2.515, 6.272, 5.821], [0.587, 4.054, 7.444], [1.715, 9.181, 12.629], [10.186, 7.904, 15.27], [3.427, 5.633, 9.825], [2.121, 0.061, 5.52], [1.067, 1.28, 5.855], [9.198, 4.283, 12.523], [4.037, 5.784, 5.344], [10.129, 0.573, 5.521], [1.158, 6.844, 10.502], [3.575, 5.255, 8.272], [0.416, 9.106, 6.945], [5.106, 4.21, 12.12], [7.108, 8.424, 6.524], [9.296, 4.904, 14.022], [5.492, 5.781, 6.158], [1.964, 9.177, 6.395], [7.828, 9.599, 10.174], [5.085, 9.008, 12.559], [1.657, 3.068, 8.16], [7.347, 8.009, 8.084], [2.488, 1.71, 10.559], [7.689, 4.583, 11.964], [6.373, 9.893, 6.365], [3.257, 6.776, 12.175], [9.374, 2.666, 12.793], [10.157, 6.648, 11.077], [0.985, 2.749, 5.146], [1.237, 5.369, 5.272], [8.182, 2.078, 10.075], [6.233, 7.219, 5.892], [6.572, 4.59, 5.832], [0.334, 4.105, 5.843], [7.51, 8.784, 13.013], [9.355, 1.905, 17.584], [2.362, 8.639, 21.367], [0.598, 3.706, 23.182], [4.11, 7.526, 21.653], [5.856, 6.119, 21.168], [2.319, 4.213, 17.81], [4.031, 1.95, 19.526], [7.615, 0.899, 23.118], [5.768, 0.646, 19.084], [4.106, 3.71, 23.18], [0.605, 0.897, 23.124], [4.104, 2.275, 21.655], [5.246, 2.188, 15.067], [0.61, 7.523, 21.66], [9.258, 5.786, 19.088], [7.602, 3.709, 23.178], [7.45, 4.742, 19.071], [9.451, 7.079, 17.591], [0.655, 9.965, 19.224], [6.172, 4.262, 16.633], [9.353, 4.858, 22.755], [9.276, 4.492, 17.252], [5.745, 6.079, 19.127], [2.349, 0.862, 21.17], [9.332, 0.538, 19.037], [2.35, 7.321, 14.916], [7.702, 3.13, 17.835], [2.352, 4.858, 22.755], [2.374, 0.686, 19.029], [5.854, 3.39, 21.36], [9.464, 1.818, 14.601], [4.103, 6.15, 23.121], [0.6, 2.272, 21.653], [4.117, 8.958, 23.182], [1.881, 0.612, 15.563], [0.692, 7.292, 19.511], [5.855, 4.86, 22.749], [7.61, 8.958, 23.18], [5.861, 8.642, 21.358], [0.506, 8.458, 17.834], [0.721, 2.041, 19.358], [9.353, 6.118, 21.174], [2.419, 5.755, 19.121], [0.455, 4.768, 19.211], [9.363, 10.111, 22.751], [9.364, 8.64, 21.366], [4.044, 7.2, 19.579], [7.861, 2.714, 15.574], [5.661, 7.113, 17.385], [0.615, 8.955, 23.187], [4.348, 4.731, 19.015], [5.765, 6.281, 15.452], [0.558, 3.344, 17.567], [7.606, 2.274, 21.649], [5.863, 10.108, 22.75], [7.57, 7.32, 19.419], [4.122, 10.039, 18.667], [5.858, 0.866, 21.168], [7.601, 6.151, 23.127], [7.61, 7.526, 21.654], [4.107, 0.899, 23.123], [2.352, 3.386, 21.37], [9.359, 0.865, 21.163], [2.347, 6.114, 21.172], [2.492, 1.678, 17.239], [6.119, 6.563, 13.071], [3.536, 10.265, 14.839], [2.304, 6.979, 17.415], [0.604, 6.147, 23.132], [2.362, 10.108, 22.755], [7.712, 2.001, 19.563], [9.352, 3.393, 21.361], [7.432, 9.973, 19.068], [10.121, 5.036, 11.447], [7.572, 8.494, 17.55], [6.023, 1.956, 17.665], [9.543, 6.058, 15.611], [4.164, 3.252, 17.382], [3.29, 8.279, 13.436], [5.858, 10.567, 14.299], [9.901, 7.436, 12.476], [0.965, 5.269, 15.952], [7.628, 6.92, 15.751], [6.233, 9.651, 16.577], [1.911, 9.677, 16.96], [8.029, 0.681, 11.536], [0.178, 10.611, 14.652], [4.065, 8.754, 16.852], [9.335, 9.603, 17.497], [4.872, 7.924, 14.944], [6.408, 4.54, 14.265], [3.82, 5.341, 15.876], [0.651, 2.43, 15.626], [9.498, 8.984, 13.676]]}, "run_times": ["melt and quench of 2 cells with the learned potential PET-MAD, 64 runs (166 atoms): 2,063 to 6,118 s each on 4 vCPUs (AMD EPYC, Intel Xeon).", "r²SCAN relaxation, 128 runs (166 atoms): 125 to 1,102 s each on 16 vCPUs (AMD EPYC, Intel Xeon).", "HSE06 single point, 4 runs (166 atoms): 423 to 1,475 s each on 16 vCPUs (AMD EPYC, Intel Xeon)."]}